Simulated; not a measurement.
{"formula": "Ag5AsS5", "space_group": "C2/m", "property": "plasma frequency and Fermi velocity", "method": {"name": "r²SCAN", "program": "The DFT code and BoltzTraP2 26.3.1", "known_error": "In our tests on 28 metals, its plasma frequencies missed the measured ones by 13% in the median and were mostly too high, most of all in the magnets Fe and FeSn, at 1.7 and 2.6 times the measured."}, "notes": ["BoltzTraP2 interpolated the bands from 2018 irreducible k-points. The sums over the Fermi surface are at 300 K, without spin–orbit coupling. The plasma frequency is Drude's, unscreened. All electrons are taken to have one mean free path λ, which isn't calculated. Correlations that make electrons heavier are left out."], "structure": {"cell": {"a": 11.963, "b": 5.081, "c": 7.331, "beta": 107.88}, "sites": [["Ag", "2a", 0, 0, 0], ["Ag", "4i", 0.3387, 0, 0.6791], ["Ag", "4i", 0.3471, 0, 0.1526], ["As", "2c", 0, 0, 0.5], ["S", "2d", 0, 0.5, 0.5], ["S", "4i", 0.1475, 0, 0.3168], ["S", "4i", 0.1649, 0, 0.8255]], "relaxed_in": "r²SCAN", "starting_structure": "a calculated one from the Alexandria database"}, "values": {"plasma_frequency_eV": 3.57, "rms_fermi_velocity_1e5_m_per_s": 4.98, "resistivity_times_mean_free_path_1e-16_ohm_m2": 20.2, "lowest_plasma_frequency_eV": 2.98, "highest_plasma_frequency_eV": 4.28, "resistivity_times_mean_free_path_along_best_axis_1e-16_ohm_m2": 14.1, "resistivity_times_mean_free_path_along_worst_axis_1e-16_ohm_m2": 29.4}, "ground_state": {"method": "r²SCAN", "program": "dft", "energy_above_hull_meV_per_atom": 96, "magnetic_order": "none"}, "notes_on_the_results": {"notes": ["The plasma frequency is 4.28 eV along b, 3.32 at 5° from c and 2.98 at 5° from the normal to the bc plane, with a root mean square of 3.57. On their own k-mesh, these sums have 0.38 states per eV and atom at the Fermi level.", "The resistivity times λ is 14.1 × 10⁻¹⁶ Ω m² along b, 23.1 at 2° from c and 29.4 at 2° from the normal to the bc plane, with a harmonic mean of 20.2."]}, "run_times": {"this_property": ["r²SCAN single point with band energies, 8 runs (11 atoms, 240 k-points): from 12 s (bands at 109 k-points) to 29 s (bands at 1,009 k-points) on 16 vCPUs (AMD EPYC), summing to 2.8 min.", "BoltzTraP2, band interpolation and Boltzmann transport, 4 runs (11 atoms, 4 bands): from 3 s (109 irreducible k-points) to 22 s (2,018 irreducible k-points) on 4 vCPUs (AMD EPYC), summing to 34 s.", "Together these used 47 vCPU-minutes."]}}